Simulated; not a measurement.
{"formula": "EuAl3AmO7", "space_group": "Cmm2", "property": "orbital make-up of the electronic states", "method": {"name": "r²SCAN, with Löwdin's projections of the states", "program": "our DFT code", "known_error": "In our tests on 61 crystals, our DFT code and VASP agreed within 0.05 eV on a centre and 1 point on a share nine times in ten, but another choice of orbitals often changes a share by 10 to 60% of itself, and typically moves a centre by 0.1 eV, or by 0.3 for an early metal's d and 0.7 for a metal's p."}, "notes": ["Our DFT code projects the states on free atoms' orbitals, made orthogonal by Löwdin's method, and our own script averages over energy, so counts and shares are approximate.", "A shell's centre is the mean energy of the middle 80% of its filled states, over all its element's atoms, and its marks are the means around their 10% and 90% points. Its count includes its share of the bonds, so a formally empty shell has one too.", "What a shell has below the lowest energy that is counted, as in the 2s bands of N, O and F, is left out, so its count can be short.", "Energies are from the Fermi level, and states are counted down to −12 eV. A shell may have gaps between its marks, so its centre is a mean and needn't be a level. Weight in a distant band can pull a mark far out, and the centre too.", "In reality the 5f states of Am are much changed by spin–orbit coupling and by correlation, which are left out, so their figures are only a rough guide.", "Densities of states are of both spins, and are converged to about 5%, except beside narrow peaks and in dips. Those at the Fermi level are averaged over about 0.1 eV, so beside a steep edge they take in its tail.", "The rest of the states lies in shells that aren't named, such as most elements' outer s, or in no orbital, as between the atoms. Most metals' empty p shells aren't projected on, so their neighbours' counts and shares take in part of that weight.", "The d shells of Eu and Am are wide enough to take in part of the neighbours' states, so their weight in the filled states and at the Fermi level can be too high.", "These states are calculated without spin–orbit coupling, which would split Eu 4f.", "The remaining notes are on the crystal's structure and ground state.", "Nearly all the compounds of Am from which the hull is built are copies of like elements' compounds, so a missing competing phase is likelier than usual.", "r²SCAN can make the volume of a compound of divalent Eu 5% too small.", "A partly filled 5f shell has several states in r²SCAN, and a calculation can end in one that is up to 0.1 eV per atom above the lowest, with another gap and another ranking of the magnetic orders. In our tests against measurement, r²SCAN bound trivalent americium too weakly, by about 0.8 eV for each Am atom, and tetravalent by 0.4. So it can make americium divalent where it really isn't.", "The ground state's moments on americium are the spins alone, without the orbital moments that spin–orbit coupling brings. In trivalent americium, the usual kind, the orbital moment cancels the spin, so americium may really have no moment.", "r²SCAN can give a metal moments that are too large, or that the real one lacks, and can choose the wrong order."], "caution": "The crystal's structure or ground state is in some doubt; see the notes after the results.", "structure": {"cell": {"a": 11.071, "b": 11.075, "c": 5.185}, "sites": [["Eu", "4e", 0, 0.1613, 0], ["Al", "4c", 0.25, 0.25, 0.4881], ["Al", "4d", 0.1436, 0, 0.5271], ["Al", "4e", 0, 0.3564, 0.4507], ["Am", "4d", 0.3381, 0, 0.9774], ["O", "2a", 0, 0, 0.6634], ["O", "2b", 0, 0.5, 0.3127], ["O", "4d", 0.1428, 0, 0.1926], ["O", "4e", 0, 0.3611, 0.7856], ["O", "8f", 0.1245, 0.2877, 0.2976], ["O", "8f", 0.2136, 0.1243, 0.6804]], "relaxed_in": "r²SCAN", "starting_structure": "a guess, made by putting other elements into another crystal's structure, with its cell estimated from like compounds, by learned potentials and a fit to DFT's volumes"}, "values": {"filled_shells": {"Eu 5d": {"electrons_per_atom": 0.9, "centre_eV": -5.2, "lower_mark_eV": -7.2, "upper_mark_eV": -3.9}, "Eu 4f": {"electrons_per_atom": 6.7, "centre_eV": -0.5, "lower_mark_eV": -0.7, "upper_mark_eV": -0.2}, "Al 3p": {"electrons_per_atom": 0.7, "centre_eV": -6.15, "lower_mark_eV": -7.4, "upper_mark_eV": -4.7}, "Am 6d": {"electrons_per_atom": 1.0, "centre_eV": -5.34, "lower_mark_eV": -7.3, "upper_mark_eV": -3.8}, "Am 5f": {"electrons_per_atom": 6.4, "centre_eV": -0.8, "lower_mark_eV": -1.8, "upper_mark_eV": -0.4}, "O 2p": {"electrons_per_atom": 5.1, "centre_eV": -5.13, "lower_mark_eV": -7.2, "upper_mark_eV": -3.8}}, "states_at_the_fermi_level_per_eV_per_atom": 0.8, "mean_states_per_eV_per_atom_in_ranges_from_the_fermi_level": {"−1.5 to 0 eV": 0.72, "−0.3 to 0 eV": 0.29, "0 to 0.3 eV": 0.28, "0 to 1.5 eV": 0.056}, "shares_at_the_fermi_level_percent": {"Eu 4f": 49, "Am 5f": 45, "O 2p": 3, "Am 6d": 1, "the rest": 1}, "states_at_the_fermi_level_per_eV_per_atom_of_its_element": {"Eu 5d": 0.039, "Eu 4f": 4.77, "Al 3p": 0.007, "Am 6d": 0.062, "Am 5f": 4.38, "O 2p": 0.045}}, "ground_state": {"method": "r²SCAN", "program": "our DFT code", "energy_above_hull_meV_per_atom": 0, "magnetic_order": "ferromagnetic", "kind_of_order_is_decided_in_this_method": false}, "notes_on_the_results": {"notes": ["Within 1.5 eV of the Fermi level the density of states, per eV and atom and averaged over about 0.1 eV, is highest (1.86) at −0.65 eV. It stays above half of that from −0.78 to −0.33 eV. Unaveraged, it is under 0.002, as in a gap or a very light band, from about +0.13 to +1.33 eV.", "The remaining notes are on the crystal's structure and ground state.", "The magnetic order is undecided, since the lowest states are too close to rank with confidence.", "The ground state's Fermi level lies less than 0.1 eV below a gap of about 1.2 eV, with 2 holes between them for every 24 atoms. r²SCAN puts europium's filled 4f states too high, which often closes a gap, and then makes its magnetic order unreliable. In that functional the crystal's electrons nearly fill whole bands, so the real one may well be a semiconductor. r²SCAN puts the filled 5f levels of americium too high and the empty ones too low, which can close a gap, and then makes its magnetic order unreliable. Such salts are usually insulators, so the real crystal may well have a gap."]}, "run_times": {"this_property": ["Our DFT code, r²SCAN single point with density of states (24 atoms, 175 k-points, 1,053-point k-mesh for the density of states, spin-polarised): 2.8 min on 16 vCPUs (AMD EPYC)."]}}